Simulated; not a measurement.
{"formula": "LaScAgZn", "space_group": "F-43m", "property": "orbital make-up of the electronic states", "method": {"name": "r²SCAN, with Löwdin's projections of the states", "program": "our DFT code", "known_error": "In our tests on 61 crystals, our DFT code and VASP agreed within 0.05 eV on a centre and 1 point on a share nine times in ten, but another choice of orbitals often changes a share by 10 to 60% of itself, and typically moves a centre by 0.1 eV, or by 0.3 for an early metal's d and 0.7 for a metal's p."}, "notes": ["Our DFT code projects the states on free atoms' orbitals, made orthogonal by Löwdin's method, and our own script averages over energy, so counts and shares are approximate.", "A shell's centre is the mean energy of the middle 80% of its filled states, over all its element's atoms, and its marks are the means around their 10% and 90% points. Its count includes its share of the bonds, so a formally empty shell has one too.", "In our tests against measurement (in arXiv:1505.05245 and arXiv:2007.11150), r²SCAN put the d states of Zn and Cd 1.6 to 3.2 eV too high.", "Energies are from the Fermi level, and states are counted down to −12 eV, or −17 for La 5d, Sc 3d and Zn 3d. A shell may have gaps between its marks, so its centre is a mean and needn't be a level. Weight in a distant band can pull a mark far out, and the centre too.", "Densities of states are of both spins, and are converged to about 5%, except beside narrow peaks and in dips. Those at the Fermi level are averaged over about 0.1 eV, so beside a steep edge they take in its tail.", "The rest of the states lies in shells that aren't named, such as most elements' outer s, or in no orbital, as between the atoms. Most metals' empty p shells aren't projected on, so their neighbours' counts and shares take in part of that weight.", "The d shells of La and Sc are wide enough to take in part of the neighbours' states, so their weight in the filled states and at the Fermi level can be too high.", "The f shell of La is empty in the free atom, so its count is mixed in from other states, and its weight in the filled states and at the Fermi level depends much on the projection."], "values": {"filled_shells": {"La 5d": {"electrons_per_atom": 2.9, "centre_eV": -1.84, "lower_mark_eV": -5.0, "upper_mark_eV": -0.3}, "La 4f": {"electrons_per_atom": 0.2, "centre_eV": -1.39, "lower_mark_eV": -5.2, "upper_mark_eV": -0.1}, "Sc 3d": {"electrons_per_atom": 1.7, "centre_eV": -1.34, "lower_mark_eV": -4.2, "upper_mark_eV": -0.2}, "Ag 4d": {"electrons_per_atom": 9.7, "centre_eV": -5.15, "lower_mark_eV": -5.4, "upper_mark_eV": -4.8}, "Zn 3d": {"electrons_per_atom": 9.9, "centre_eV": -7.17, "lower_mark_eV": -7.2, "upper_mark_eV": -7.1}}, "states_at_the_fermi_level_per_eV_per_atom": 0.77, "mean_states_per_eV_per_atom_in_ranges_from_the_fermi_level": {"−1.5 to 0 eV": 0.69, "−0.3 to 0 eV": 0.73, "0 to 0.3 eV": 1.29, "0 to 1.5 eV": 1.37}, "shares_at_the_fermi_level_percent": {"Sc 3d": 34, "La 5d": 33, "La 4f": 4, "Ag 4d": 3, "the rest": 26}, "states_at_the_fermi_level_per_eV_per_atom_of_its_element": {"La 5d": 1.03, "La 4f": 0.12, "Sc 3d": 1.03, "Ag 4d": 0.084, "Zn 3d": 0.011}}, "structure": {"cell": {"a": 7.221}, "sites": [["La", "4a", 0, 0, 0], ["Sc", "4b", 0.5, 0.5, 0.5], ["Ag", "4c", 0.25, 0.25, 0.25], ["Zn", "4d", 0.75, 0.75, 0.75]], "relaxed_in": "r²SCAN", "starting_structure": "a calculated one from the Alexandria database"}, "ground_state": {"method": "r²SCAN", "program": "our DFT code", "energy_above_hull_meV_per_atom": 105, "magnetic_order": "none"}, "notes_on_the_results": {"notes": ["Within 1.5 eV of the Fermi level the density of states, per eV and atom and averaged over about 0.1 eV, is highest (2.42) at +1.00 eV. It stays above half of that from +0.83 to +1.48 eV. Within 1.5 eV of the Fermi level it is lowest (0.29) at +0.70 eV."]}, "run_times": {"this_property": ["Our DFT code, r²SCAN single point with density of states (4 atoms, 9×9×9 k-mesh, 16×16×16 k-mesh for the density of states): 38 s on 4 vCPUs (Intel Xeon)."]}}